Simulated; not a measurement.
{"material": "amorphous Al₆₀Hf₂₆Sr₁₄ oxide", "family": "amorphous high-κ oxides", "design": {"base": "Al", "second": "Hf", "second_percent": 26, "third": "Sr", "third_percent": 14, "fourth": null, "fourth_percent": 0, "nitrogen": 0}, "nominal_atomic_percent": {"Al": 23.44, "Hf": 10.16, "O": 60.94, "Sr": 5.47}, "method": "One cell of this glass, which learned potentials quenched from the melt and DFT then relaxed. One cell's values scatter about the glass's. Springs kept the hot anions from pairing. So fast a quench leaves more disorder than a real glass has, and the composition may really crystallise or unmix. VASP then calculated the cells in r²SCAN+rVV10 at one k-point, without spin. A cell counts as relaxed if no force is over 0.15 eV/Å. A learned potential proposes how the ions follow a strain or a field, and directions in which it slides are pinned. That can leave one cell's modulus a fifth too high. The moduli are Voigt's averages, an upper bound. Neighbours are counted within 1.32 times the cation's usual distance to its three nearest anions, and their means are over the cations. The mean bond length averages each kind of bond's median. The formation energy is from the elements' crystals and molecules, whose runs had their own cutoff and k-meshes, with no correction. The electrons' responses are plain r²SCAN's. The spectrum is of independent electrons on a finer mesh, with the empty bands raised by HSE06's shift. Tauc's line is fitted where α is 30,000 to 200,000 per cm, and no gap is given where it ends well below the cells' lowest transitions. The index is at 633 nm, from ε∞ in a finite field, with that spectrum's dispersion.", "check_against_measurements": {"summary": "Against measurements on dense films and bulk glasses of oxides and oxynitrides, this method's mean error, and its root-mean-square error in a change, were: density 1% low and 5% (45 cases); Young's modulus 18% low and 21% (29 cases); index 1% high and 3% (34 cases); dielectric constant κ 3% low and 37% (76 cases); Tauc gap 13% low and 23% (31 cases, and 1 with no value). Over amorphous materials of all sorts, they were 1% high and 2% for 50 bond lengths, and 1% high and 13% for 53 coordination numbers. No formation energy or thermal conductivity was compared.", "properties": {"density": {"bar": "met", "least_change_taken_as_resolved": "12%"}, "Young's modulus": {"bar": "missed, with an error in a change of 21% (23% among films), against a bar of 11% and 64% for predicting no change", "least_change_taken_as_resolved": "26%"}, "refractive index": {"bar": "missed, with an error in a change of 4.1% among films, against a bar of 3.5% and 19% for predicting no change", "least_change_taken_as_resolved": "7%"}, "dielectric constant κ": {"bar": "missed, with an error in a change of 37% (45% among films), against a bar of 15% and 90% for predicting no change", "least_change_taken_as_resolved": "57%"}, "Tauc gap": {"bar": "missed, with an error in a change of 23%, against a bar of 9% and 39% for predicting no change", "least_change_taken_as_resolved": "26%"}, "mean bond length": {"bar": "missed, with an error in a change of 2.7% among films, against a bar of 2% and 22% for predicting no change", "least_change_taken_as_resolved": "4%"}, "mean coordination number": {"bar": "missed, with an error in a change of 13% (15% among films), against a bar of 10% and 69% for predicting no change", "least_change_taken_as_resolved": "17%"}}}, "atoms_in_the_cell": {"Al": 24, "Hf": 10, "O": 61, "Sr": 5}, "density_g_per_cm3": 5.496, "youngs_modulus_gpa": 148.877, "mean_coordination": 5.59, "mean_bond_length_angstrom": 2.062, "formation_energy_ev_per_atom": -3.403, "bulk_modulus_gpa": 121.705, "shear_modulus_gpa": 57.432, "failures": [], "structure_from_the_learned_potential": {"cubic_cell_side_angstrom": 10.526, "positions_angstrom": {"Al": [[4.825, 0.212, 3.601], [0.15, 10.239, 4.537], [5.179, 9.237, 6.072], [7.642, 2.068, 4.145], [7.075, 3.353, 1.281], [6.163, 0.372, 0.812], [2.538, 2.454, 3.312], [5.129, 2.926, 4.982], [0.706, 9.054, 2.203], [7.355, 7.525, 7.002], [10.039, 8.443, 7.363], [1.371, 7.24, 4.674], [3.034, 0.259, 1.352], [4.278, 4.896, 2.546], [5.117, 8.205, 9.072], [0.302, 2.643, 5.416], [7.066, 5.705, 2.807], [0.489, 3.602, 10.512], [1.477, 6.155, 1.853], [7.967, 4.773, 5.708], [2.772, 0.665, 5.773], [9.07, 0.551, 6.706], [3.356, 5.786, 9.859], [3.933, 0.226, 8.68]], "Hf": [[3.193, 3.033, 7.484], [4.734, 6.069, 5.56], [1.233, 8.25, 10.008], [8.614, 2.826, 8.801], [9.908, 4.575, 3.255], [9.085, 0.653, 1.191], [3.826, 2.741, 10.518], [7.102, 10.221, 8.517], [2.615, 8.045, 7.191], [0.935, 0.848, 9.106]], "O": [[4.567, 1.954, 8.791], [10.284, 7.439, 9.076], [10.08, 2.062, 0.005], [0.648, 4.591, 1.443], [8.259, 5.745, 4.157], [3.921, 3.537, 3.696], [3.341, 9.567, 5.989], [8.189, 2.253, 2.408], [3.831, 4.318, 8.955], [2.503, 0.979, 7.657], [9.056, 1.458, 5.062], [9.678, 9.611, 5.792], [4.753, 7.632, 6.991], [2.654, 1.979, 1.627], [5.983, 4.464, 2.079], [2.409, 6.483, 8.393], [5.265, 9.19, 4.253], [5.396, 6.051, 3.731], [6.67, 6.021, 6.322], [7.354, 3.689, 10.088], [2.919, 0.586, 10.154], [0.132, 10.064, 0.153], [5.647, 2.108, 0.89], [0.811, 7.612, 6.32], [3.687, 4.533, 0.851], [4.036, 1.91, 5.958], [2.278, 9.245, 1.485], [10.094, 10.327, 2.817], [0.201, 7.586, 1.397], [3.159, 0.82, 3.87], [9.946, 4.358, 9.385], [0.899, 3.028, 3.719], [8.429, 4.736, 1.857], [4.585, 4.242, 6.302], [1.073, 0.963, 5.333], [7.719, 0.85, 10.146], [3.445, 8.911, 8.945], [5.625, 9.768, 10.039], [4.854, 6.731, 9.975], [6.967, 9.01, 6.179], [7.444, 10.225, 1.869], [8.966, 9.733, 8.079], [2.892, 6.784, 5.41], [5.258, 10.214, 7.579], [1.514, 3.431, 6.51], [6.885, 3.512, 4.922], [2.175, 6.65, 0.296], [3.031, 6.189, 2.705], [8.157, 4.135, 7.406], [9.652, 4.034, 5.251], [8.979, 7.067, 6.865], [6.868, 7.94, 8.665], [1.112, 8.812, 3.928], [1.09, 9.396, 8.184], [7.117, 7.236, 1.969], [1.815, 2.84, 9.537], [10.184, 1.627, 7.732], [7.637, 1.356, 7.491], [5.973, 1.418, 4.138], [0.575, 6.124, 3.572], [4.699, 10.424, 1.866]], "Sr": [[4.691, 7.875, 1.907], [6.079, 4.958, 8.515], [7.806, 8.652, 3.83], [8.675, 6.532, 0.129], [0.205, 5.41, 7.428]]}}, "structure_relaxed_by_dft": {"cubic_cell_side_angstrom": 10.514, "positions_angstrom": {"Al": [[4.819, 0.211, 3.586], [0.149, 10.232, 4.531], [5.168, 9.225, 6.058], [7.637, 2.066, 4.14], [7.064, 3.354, 1.281], [6.161, 0.375, 0.806], [2.522, 2.448, 3.31], [5.125, 2.92, 4.978], [0.695, 9.056, 2.187], [7.351, 7.523, 6.989], [10.035, 8.437, 7.368], [1.379, 7.235, 4.666], [3.023, 0.255, 1.346], [4.267, 4.891, 2.551], [5.107, 8.199, 9.057], [0.293, 2.636, 5.42], [7.064, 5.695, 2.8], [0.492, 3.597, 10.497], [1.467, 6.15, 1.865], [7.955, 4.772, 5.701], [2.771, 0.661, 5.761], [9.056, 0.548, 6.697], [3.357, 5.77, 9.867], [3.915, 0.222, 8.667]], "Hf": [[3.202, 3.03, 7.473], [4.731, 6.06, 5.555], [1.245, 8.235, 9.999], [8.593, 2.82, 8.788], [9.893, 4.567, 3.257], [9.074, 0.661, 1.194], [3.824, 2.735, 10.509], [7.085, 10.209, 8.504], [2.609, 8.034, 7.186], [0.931, 0.849, 9.091]], "O": [[4.554, 1.94, 8.782], [10.276, 7.433, 9.057], [10.069, 2.054, 10.5], [0.64, 4.585, 1.444], [8.251, 5.738, 4.152], [3.91, 3.524, 3.695], [3.338, 9.549, 5.975], [8.183, 2.249, 2.401], [3.842, 4.308, 8.952], [2.497, 0.973, 7.64], [9.052, 1.457, 5.055], [9.671, 9.599, 5.789], [4.75, 7.62, 6.993], [2.633, 1.976, 1.622], [5.969, 4.457, 2.086], [2.408, 6.473, 8.402], [5.264, 9.179, 4.243], [5.399, 6.06, 3.725], [6.661, 6.027, 6.302], [7.339, 3.692, 10.075], [2.903, 0.583, 10.139], [0.142, 10.049, 0.166], [5.644, 2.11, 0.888], [0.812, 7.611, 6.313], [3.678, 4.534, 0.856], [4.043, 1.893, 5.953], [2.277, 9.223, 1.48], [10.09, 10.338, 2.814], [0.199, 7.573, 1.398], [3.154, 0.818, 3.861], [9.93, 4.349, 9.372], [0.883, 3.017, 3.714], [8.415, 4.722, 1.852], [4.586, 4.232, 6.298], [1.076, 0.965, 5.33], [7.706, 0.857, 10.132], [3.431, 8.9, 8.946], [5.618, 9.758, 10.027], [4.849, 6.731, 9.973], [6.961, 9.015, 6.178], [7.443, 10.209, 1.861], [8.967, 9.736, 8.083], [2.891, 6.776, 5.418], [5.239, 10.18, 7.58], [1.517, 3.425, 6.5], [6.875, 3.51, 4.914], [2.169, 6.633, 0.307], [3.026, 6.187, 2.714], [8.135, 4.138, 7.399], [9.638, 4.031, 5.254], [8.971, 7.062, 6.858], [6.862, 7.937, 8.652], [1.1, 8.803, 3.917], [1.093, 9.384, 8.173], [7.123, 7.226, 1.958], [1.816, 2.837, 9.52], [10.166, 1.633, 7.713], [7.616, 1.351, 7.471], [5.968, 1.415, 4.122], [0.573, 6.118, 3.576], [4.691, 10.421, 1.853]], "Sr": [[4.71, 7.868, 1.892], [6.075, 4.982, 8.51], [7.805, 8.634, 3.825], [8.671, 6.507, 0.113], [0.205, 5.401, 7.417]]}}, "run_times": ["melt and quench on the learned potential PET-MAD-S 1.6 (with VASP's single points, to correct its pressure), 6 runs (97 to 103 atoms): 5,842 to 9,343 s each on 4 vCPUs (AMD EPYC).", "r²SCAN+rVV10 relaxation in VASP, 6 runs (97 to 103 atoms): 279 to 1,542 s each on 16 vCPUs (AMD EPYC, Intel Xeon).", "r²SCAN response to a field in VASP, 4 runs (100 to 103 atoms): 1,468 to 1,722 s each on 16 vCPUs (AMD EPYC).", "r²SCAN+rVV10 force constants in VASP, 4 runs (100 to 103 atoms): 645 to 1,757 s each on 16 vCPUs (AMD EPYC).", "r²SCAN+rVV10 elastic constants in VASP, 6 runs (97 to 103 atoms): 614 to 2,223 s each on 16 vCPUs (AMD EPYC, Intel Xeon).", "HSE06 levels in VASP, 4 runs (100 to 103 atoms): 107 to 239 s each on 16 vCPUs (AMD EPYC, Intel Xeon).", "r²SCAN optical spectrum in VASP, 4 runs (100 to 103 atoms): 445 to 890 s each on 16 vCPUs (AMD EPYC)."]}